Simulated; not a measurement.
{"formula": "Rb2CoMnCl6", "space_group": "R-3m", "property": "relaxed structure and formation energy", "method": {"name": "r²SCAN+U (U = 2.3 eV on Co and 1.7 eV on Mn)", "program": "dft", "known_error": "On oxides and halides with a U in our tests, it missed measured formation enthalpies by 0.03 eV per atom and volumes by 1% on average. Its competing phases and elements may have used any of our builds. Put on one zero, their energies agreed within 0.13 meV per atom in nine of ten, but about one magnetic run in fifty ended in another state."}, "notes": ["A learned potential took the relaxation's first steps, and DFT finished it. No distortion of lower symmetry was looked for, except any that an order of spins or orbitals brings, so the crystal may be unstable against one.", "The hull is built from a list of measured and predicted phases of these elements, in the same method. Most of those were relaxed by a learned potential and then loosely by DFT, which in a few left the potential's cell as it was.", "The energies of the metals with a U, and of O₂, F₂ and Cl₂, each have a shift that is fitted to measured formation enthalpies.", "The formation energy is relative to bcc Rb, Co's fitted energy, Mn's fitted energy and Cl₂'s fitted energy.", "Our list of phases has no other structure of this formula, so none was compared.", "In our tests on five chlorides and bromides, the gap in r²SCAN with a U was up to 1.5 eV too narrow.", "r²SCAN+U can choose the wrong magnetic order, or give one to a crystal that really has none.", "With a U, an order of the d orbitals can distort a crystal far more than it really does."], "caution": "Some of these results are doubtful; see the notes after them.", "structure": {"cell": {"a": 7.066, "c": 17.243}, "sites": [["Rb", "6c", 0, 0, 0.2499], ["Co", "3a", 0, 0, 0], ["Mn", "3b", 0, 0, 0.5], ["Cl", "18h", 0.1648, 0.8352, 0.0819]], "relaxed_in": "r²SCAN+U (U = 2.3 eV on Co and 1.7 eV on Mn)", "before_relaxation": {"source": "a calculated one from the Open Quantum Materials Database", "space_group": "Fm-3m", "cell": {"a": 9.875}, "sites": [["Rb", "8c", 0.25, 0.25, 0.25], ["Co", "4a", 0, 0, 0], ["Mn", "4b", 0.5, 0.5, 0.5], ["Cl", "24e", 0.2474, 0, 0]]}}, "values": {"formation_energy_eV_per_atom": -1.736, "energy_above_hull_meV_per_atom": 8, "band_gap_eV": 3.09, "gap_is_direct": false, "least_direct_gap_eV": 3.12, "density_g_per_cm3": 3.32, "volume_Å3_per_atom": 24.85, "magnetic_order": "ferrimagnetic", "kind_of_order_is_decided_in_this_method": true, "net_moment_μB_per_formula_unit": 2.0, "dimensions_of_bonding": 3, "is_polar": false, "nearest_neighbours_Å": {"Co–Cl": 2.46, "Mn–Cl": 2.53, "Rb–Cl": 3.52}, "neighbours": {"Rb": "12 Cl (3 at 3.52 and 9 at 3.53 Å) [RbCl₁₂ cuboctahedron]", "Co": "6 Cl at 2.46 Å [CoCl₆ octahedron]", "Mn": "6 Cl at 2.53 Å [MnCl₆ octahedron]", "Cl": "1 Co at 2.46 Å, 1 Mn at 2.53 Å (Co–Cl–Mn 180°) and 4 Rb (1 at 3.52 and 3 at 3.53 Å)"}, "lowest_mixture_of_other_formulas": [{"formula": "RbCoCl3", "space_group": "P6_3/mmc", "share_of_atoms": 0.5, "formation_energy_eV_per_atom": -1.567, "structure_is_from": "the Materials Project"}, {"formula": "RbMnCl3", "space_group": "P6_3/mmc", "share_of_atoms": 0.5, "formation_energy_eV_per_atom": -1.923, "structure_is_from": "the Materials Project"}], "energy_above_that_mixture_meV_per_atom": 8}, "notes_on_the_results": {"notes": ["The crystal's structure is within 0.1 Å of space group Fm-3m.", "The crystal's relaxation began in space group Fm-3m with 10 atoms in the primitive cell, and didn't keep that symmetry.", "Through its 6 Cl, Co shares corners with 6 Mn. Through its 6 Cl, Mn shares corners with 6 Co. That count leaves out Rb.", "Occupations of the d shells' natural orbitals, out of 1 for each spin, with U = 2.3 eV on Co and 1.7 eV on Mn: Co, majority 1.00 × 3, 0.99 × 2 and minority 1.00 × 2, 0.13 × 2, 0.04; Mn, majority 1.00 × 3, 0.99 × 2 and minority 0.10 × 2, 0.03 × 3.", "The electrons with a U may settle in several states, and this is the lowest that a search found in this cell. The orbitals with a U have less symmetry than the starting structure, and the atoms were free to follow.", "The band gap is indirect, from the zone-boundary point k = (0.5, 0, 0.5) to Γ. Both edges of the gap belong to the majority spin. The least direct gap within one spin lies at the zone-boundary point k = (0, 0, 1.5). Here k is in the reciprocal axes of the conventional cell."]}, "run_times": {"relaxation_and_ground_state": ["The learned potential PET-OMat, first guess at the structure, which DFT may not use (10 atoms): 13 s on 4 vCPUs (AMD EPYC).", "r²SCAN+U single point, 2 runs (10 atoms, 4×4×4 k-mesh, spin-polarised): 26 s each on 4 vCPUs (Intel Xeon).", "r²SCAN+U search for the lowest filling of the orbitals, 3 runs (10 atoms, 2×2×2 k-mesh, spin-polarised, light settings): 9 s to 2.4 min each on 4 vCPUs (Intel Xeon), summing to 3.1 min.", "r²SCAN+U single point, 14 runs (spin-polarised): from 8 s (10 atoms, 3×3×3 k-mesh, light settings) to 33 s (40 atoms, 2×2×2 k-mesh, light settings) on 4 vCPUs (Intel Xeon), summing to 3.9 min.", "r²SCAN+U relaxation, 4 runs (10 atoms, spin-polarised): from 22 s (50 k-points, 4 steps) to 32 s (4×4×4 k-mesh, 5 steps) on 4 vCPUs (Intel Xeon), summing to 1.9 min.", "r²SCAN+U relaxation, 2 runs (10 atoms, 196 k-points, spin-polarised, 2 steps): 9 to 21 s each on 16 vCPUs (Intel Xeon).", "r²SCAN+U single point with band energies (10 atoms, 196 k-points, bands at 34 k-points, spin-polarised): 10 s on 16 vCPUs (Intel Xeon).", "r²SCAN+U single point with band energies (10 atoms, 196 k-points, bands at 11 k-points, spin-polarised): 22 s on 4 vCPUs (Intel Xeon).", "Together these used 52 vCPU-minutes."]}}